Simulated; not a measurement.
{"formula": "CdSbP", "space_group": "C2", "property": "point defect", "of": {"defect": "Si on P's site"}, "method": {"name": "HSE06 supercell at one k-point, with the atoms held where r²SCAN+rVV10 left them after a search in PBEsol, and corrected for its size", "program": "VASP 6.6.1, with our DFT code for the band gap and the permittivities, and pydefect 0.10.1 for the correction"}, "notes": ["Charges from +1 to −1 were calculated, in a supercell of 48 atoms whose images lie 11.5 Å apart. There, at one mean-value k-point, away from Γ, VASP relaxed eight defect structures with PBEsol, and then, with r²SCAN+rVV10, the best at each charge that the defect held. A relaxation stops, often at its first step in the second functional, once it is predicted to gain under 4 meV more in the first or 8 meV in the second, and that gain is counted. One that runs out of steps may have up to 50 meV left. The size correction (after Kumagai and Oba) uses a static permittivity of 19 to 24 by axis.", "Only the nearest neighbours are listed, so longer bonds may be left out.", "A shallow level's depth isn't the hybrid's own, since the model takes its mass and permittivity from the study in r²SCAN."], "caution": "Some of these results are doubtful; see the notes after them.", "values": {"host_band_gap_eV": 0.71, "stable_charges": [0, -1], "transition_levels": [{"charges": "0/-1", "above_valence_band_eV": 0.0, "below_conduction_band_eV": 0.71, "kind": "shallow acceptor"}]}, "structure": {"cell": {"a": 4.75, "b": 11.494, "c": 6.212, "beta": 111.72}, "sites": [["Cd", "2a", 0, 0, 0], ["Cd", "2b", 0, 0.3053, 0.5], ["Sb", "4c", 0.0273, 0.6653, 0.7815], ["P", "4c", 0.1934, 0.358, 0.1681]], "relaxed_in": "r²SCAN+rVV10", "starting_structure": "a calculated one from the Alexandria database"}, "ground_state": {"method": "r²SCAN+rVV10", "program": "our DFT code", "energy_above_hull_meV_per_atom": 64, "magnetic_order": "none"}, "repeats": [{"of": "the study of a defect in HSE06", "report": ["Our DFT code repeated one HSE06 run for each charge that counts, on the structure that was picked from VASP's runs, with its own PAW files. Counting from the valence-band top, it has (0/−1) shallow, under 0.01 eV from the valence-band top by a hydrogen-like model (shallow, under 0.01 eV from the valence-band top by a hydrogen-like model). VASP's values are in brackets. Any hydrogen-like estimate comes from our DFT code's own mass. The gap, the step from the supercell's k-point to the true valence-band top and the permittivity weren't repeated. Our DFT code's orbitals weren't examined, so VASP's runs decide which states count. A shallow level is a hydrogen-like estimate, and the search for a deeper state wasn't repeated.", "VASP finds no donor level, and the states that our DFT code repeated give none.", "The repeat doesn't remove any doubt that the notes give."], "run_times": {"this_calculation": ["Our DFT code, HSE06 single point, 2 runs (48 atoms, 1 k-point): 74 s and 92 s (charged cell) on 16 vCPUs (Intel Xeon).", "pydefect, finite-size charge corrections: 2 s on 4 vCPUs (AMD EPYC).", "Our DFT code, r²SCAN+rVV10 single point with band energies (6 atoms, 180 k-points, bands at 26 k-points): 20 s on 4 vCPUs (Intel Xeon).", "Together these used 46 vCPU-minutes."]}}], "notes_on_the_results": {"notes": ["VASP then ran HSE06 on two of the defect's structures and on the perfect cell, with the atoms held. Those are the states that were stable in r²SCAN or might become so, and the hybrid hasn't tested any other charge. The valence-band top is the perfect cell's highest level, moved by r²SCAN's step from its k-point to the true top, and the gap of 0.7 eV is HSE06's by our DFT code. These values leave out spin–orbit coupling, which hardly changes the ground state's gap.", "As the Fermi level rises through the gap, the defect's charge goes from 0 to −1. (0/−1) is shallow: no deeper state of its hole was found, and a hydrogen-like model with a calculated band mass of 0.18 free-electron masses binds it by under 0.01 eV. No positive state was found to be stable in the gap.", "Counting from the valence-band top, the study from r²SCAN+rVV10's energies, in the same gap, has (0/−1) shallow, under 0.01 eV from the valence-band top by a hydrogen-like model.", "At a charge of −1, it has 1 P at 2.27 Å, 2 Cd at 2.57 Å and 1 Sb at 2.60 Å, where P had 1 P at 2.21 Å, 1 Sb at 2.54 Å and 2 Cd at 2.62 to 2.65 Å.", "In HSE06 some of the charge is in a band at a charge of 0, so that state is left out.", "These further numbers aren't settled. A state at a charge of 0 isn't counted, since some of the charge is in a band. If it is counted, then by HSE06's own states, at 0 and −1, (0/−1) lies 0.11 eV above the valence-band top. The energy of so spread a hole depends on the cell. At its one k-point, the perfect crystal's highest filled level lies 0.22 eV below the valence-band top, and the hole gains up to 0.10 eV by exchange with itself.", "The remaining notes are on the crystal's structure and ground state.", "In r²SCAN+rVV10, a gap as narrow as this crystal's is often half the real one, or less."], "on_the_method": {"known_error": "Only two deep acceptors' levels were checked, which were 0.06 and 0.13 eV deeper than measured."}}, "run_times": {"this_property": ["Our DFT code, r²SCAN single point, 2 runs (6 atoms): 9 s (60 k-points) and 45 s (240 k-points) on 4 vCPUs.", "Our DFT code, r²SCAN single point with band energies, 4 runs (6 atoms, 160 k-points): from 8 s (bands at 20 k-points) to 34 s (bands at 244 k-points) on 4 vCPUs (Intel Xeon), summing to 75 s.", "Our DFT code, HSE06 single point with band energies (6 atoms, 108 k-points, bands at 7 k-points): 2.8 min on 16 vCPUs (Intel Xeon).", "Our DFT code, r²SCAN single point with band energies (6 atoms, 180 k-points, bands at 4 k-points): 12 s on 4 vCPUs (Intel Xeon).", "Our DFT code, r²SCAN DFPT Γ-point phonons, permittivity and Born charges with their ground state (6 atoms, 160 k-points, 1,089-point k-mesh for the density and further k-points of its own for the field's response): 6.4 min on 16 vCPUs (Intel Xeon).", "pydefect, finite-size charge corrections, 8 runs: 2 s each on 4 vCPUs, summing to 16 s.", "Its runs, timed or not, include those on the perfect crystal, and the semilocal search for the defect's structures."]}}